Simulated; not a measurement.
{"formula": "La2Si2O7", "space_group": "P2_1/c", "property": "effective masses", "method": {"name": "r²SCAN without spin–orbit coupling or phonons, as the bare bands' conductivity masses, averaged over each edge's carriers at 300 K", "program": "The DFT code and BoltzTraP2 26.3.1", "known_error": "We have no test on bands as narrow as its holes', whose masses depend strongly on the functional, and whose real carriers often hop as small polarons, while in our tests the electrons' masses of 12 semiconductors were 8% off HSE06's."}, "notes": ["A carrier's mass is the harmonic mean over directions.", "The distance to the next band is the least at one k-point, among the states within 0.1 eV of the edge.", "A density-of-states mass gives the effective density of states at 300 K, and can lie under the conductivity mass where a band isn't parabolic.", "Coordinates of k are in the reciprocal axes of the conventional cell.", "The remaining notes are on the crystal's structure and ground state.", "A crystal with this formula and space group has been made, but this one began from another, predicted structure, and needn't have the same arrangement of atoms.", "The gap in r²SCAN is typically 20 to 30% too narrow, by our tests."], "caution": "The crystal's structure or ground state is in some doubt; see the notes after the results.", "values": {"electron_mass_mₑ": 0.73, "electron_masses_by_direction_mₑ": {"at 6° from a": 0.59, "at 6° from the normal to the ab plane": 0.82, "along b": 0.85}, "electron_density_of_states_mass_mₑ": 0.71, "effective_density_of_conduction_states_at_300_K_per_cm3": 1.5e+19, "conduction_bottom_at": "Γ", "distance_to_the_next_conduction_band_eV": 0.26, "hole_mass_mₑ": 3.6, "hole_masses_by_direction_mₑ": {"at 14° from the normal to the ab plane": 3.5, "at 14° from a": 3.7, "along b": 3.8}, "hole_density_of_states_mass_mₑ": 3.2, "effective_density_of_valence_states_at_300_K_per_cm3": 1.5e+20, "valence_top_at": "zone-boundary point k = (0.5, 0, 0)", "distance_to_the_next_valence_band_eV": 0.0}, "structure": {"cell": {"a": 4.713, "b": 11.574, "c": 5.885, "beta": 95.57}, "sites": [["La", "4e", 0.3769, 0.1478, 0.5942], ["Si", "4e", 0.1382, 0.6086, 0.3656], ["O", "2a", 0, 0, 0], ["O", "4e", 0.1194, 0.1938, 0.2323], ["O", "4e", 0.2839, 0.5556, 0.1463], ["O", "4e", 0.3681, 0.6773, 0.5384]], "relaxed_in": "r²SCAN", "starting_structure": "a calculated one from the Open Quantum Materials Database"}, "ground_state": {"method": "r²SCAN", "program": "dft", "energy_above_hull_meV_per_atom": 57, "magnetic_order": "none"}, "notes_on_the_results": {"notes": ["The remaining notes are on the crystal's structure and ground state.", "The crystal lies 57 meV per atom above another structure of this formula, in space group P4_1."]}, "run_times": {"this_property": ["r²SCAN single point with band energies, 5 runs (22 atoms, 30 k-points): from 14 s (bands at 62 k-points) to 25 s (bands at 320 k-points) on 16 vCPUs (AMD EPYC), summing to 95 s.", "r²SCAN single point with band energies (22 atoms, 30 k-points, bands at 21 k-points): 14 s on 4 vCPUs (AMD EPYC).", "BoltzTraP2, band interpolation and Boltzmann transport (22 atoms, 12 bands, 588 irreducible k-points): 27 s on 4 vCPUs (Intel Xeon).", "Together these used 28 vCPU-minutes."]}}